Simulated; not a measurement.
{"material": "amorphous Ti₀.₉Ta₀.₁O₂.₀₅ on GaN", "family": "amorphous insulators on GaN and silicon carbide", "design": {"channel": "GaN", "host": "Ti", "guest": "Ta", "share": 0.1, "nitrogen": 0}, "what": "one cell of amorphous Ti₀.₉Ta₀.₁O₂.₀₅", "formula": "Ta4Ti31O72", "method": "Quenched from the melt with the learned potential PET-MAD, which also gave the vibrations, and relaxed with its cell in r²SCAN (our DFT code). The gap with vibrations is from one snapshot, so its difference from the gap at rest is noisy. A gap is at Γ. It passes over one filled level for every 20 anions, and up to as many empty ones that are spread over fewer than ten atoms. The number of empty levels that are passed over is 2 in r²SCAN, 2 in HSE06, and in dielectric-dependent PBE0 2 at rest and 3 in the snapshot. So those four gaps may not all end on the same level. With 2 empty levels passed over in each, and the same filled ones, the gaps would be 3.67, 4.87, 5.54 and 5.33 eV. Our DFT code is version 0.2.0, and VASP is version 6.6.1, in our patched build r10. PET-MAD gives forces in two ways, as the gradient of its energy and by a quicker direct prediction, which needn't agree with it. This cell was quenched with the gradient, and the glasses in the method's own check against measurements with the direct forces. The optical permittivity is from r²SCAN in VASP.", "check_against_measurements": {"summary": "Barriers for holes were compared with 18 photoemission values from three groups, mostly of simple oxides on GaN. A change of insulator within one group's values was 0.63 eV off, against 1.03 eV for predicting no change, but among the metal oxides alone it was hardly better than predicting no change. Barriers for electrons failed the same check (1.6 eV off, no better than no change), and oxynitrides, the interface's own dipole and the other properties are unchecked.", "properties": {"barrier for holes": {"bar": "missed, with an error in a change of 0.63 eV, where 0.5 was allowed and predicting no change gives 1.03", "least_change_taken_as_resolved": "0.65 eV"}}, "failed": {"barrier for electrons": "an error in a change of 1.63 eV, against a bar of 0.50 and 1.60 for predicting no change"}}, "known_limit": "Against 12 measured cases on GaN and SiC, ten of this method's conduction edges were within about 0.8 eV, as often high as low. MgO's was about 3 eV too low, and that of an oxide of Al and Ti 1.5 eV too high. So a change in the barrier for electrons between insulators was no better than predicting none.", "caveats": ["By our own rule, a cell is partly crystallised if its cations' strongest Bragg peak is over half a perfect crystal's. Glassy ones have 0.15 to 0.4 of it, and some lie between.", "The hybrid's gaps of these glasses can miss those of real films by about 2 eV either way. Silica's is 9.9 eV against a measured 8.9 (Afanas'ev and Stesmans, 2000), and MgO's barriers on GaN are 2.3 eV for holes and 0.1 for electrons, against a measured 1.2 and 2.8 (Supardan and colleagues, 2019)."], "quench_ps": 14.4, "partly_crystallised": false, "density_g_cm3": 3.523, "optical_permittivity_zz": 4.166, "gap_ev": {"r2scan": 3.671, "hse06": 4.87, "dielectric_dependent_pbe0": 5.541, "dielectric_dependent_pbe0_with_vibrations": 5.346}, "cations": {"Ta": {"anions_around": 5.75, "median_bond_angstrom": 1.985}, "Ti": {"anions_around": 4.774, "median_bond_angstrom": 1.854}}, "largest_force_left_ev_angstrom": 0.028, "structure_from_learned_potential": {"lattice_angstrom": [[11.643, 0.0, 0.0], [0.0, 11.643, 0.0], [0.0, 0.0, 11.643]], "sites_fractional": [["O", 0.2781, 0.4208, 0.0919], ["O", 0.7255, 0.5431, 0.1146], ["O", 0.4333, 0.9779, 0.2709], ["O", 0.9523, 0.1699, 0.7687], ["O", 0.8766, 0.7116, 0.5931], ["O", 0.6066, 0.5026, 0.8902], ["Ti", 0.9421, 0.9522, 0.0758], ["Ti", 0.8575, 0.5682, 0.6779], ["Ti", 0.7089, 0.8109, 0.8071], ["Ti", 0.1223, 0.1266, 0.2082], ["Ti", 0.3409, 0.3809, 0.6067], ["Ti", 0.0186, 0.6818, 0.0544], ["Ti", 0.1854, 0.171, 0.4561], ["O", 0.8603, 0.6801, 0.0438], ["O", 0.0007, 0.0239, 0.202], ["O", 0.281, 0.1705, 0.9076], ["Ti", 0.4399, 0.2243, 0.8233], ["O", 0.7551, 0.2305, 0.8689], ["O", 0.8144, 0.1078, 0.3065], ["Ti", 0.3124, 0.4509, 0.2384], ["O", 0.9976, 0.5302, 0.7167], ["O", 0.161, 0.2184, 0.0848], ["Ti", 0.5056, 0.7873, 0.577], ["Ta", 0.8319, 0.4044, 0.1004], ["O", 0.5838, 0.7943, 0.7144], ["O", 0.2564, 0.0656, 0.5606], ["O", 0.3949, 0.6801, 0.5541], ["O", 0.0608, 0.9116, 0.6262], ["O", 0.785, 0.5389, 0.5156], ["O", 0.7696, 0.4349, 0.7104], ["Ti", 0.5113, 0.2899, 0.4027], ["Ti", 0.9105, 0.8834, 0.6053], ["O", 0.7967, 0.6643, 0.3091], ["Ti", 0.2344, 0.3143, 0.9841], ["O", 0.471, 0.1413, 0.4749], ["O", 0.5141, 0.1334, 0.9368], ["O", 0.1904, 0.7329, 0.6983], ["O", 0.6764, 0.9577, 0.8547], ["Ti", 0.5322, 0.0032, 0.8634], ["O", 0.4491, 0.6308, 0.9827], ["O", 0.6051, 0.7524, 0.1679], ["O", 0.0946, 0.6733, 0.1909], ["O", 0.221, 0.0748, 0.318], ["Ti", 0.1284, 0.5188, 0.8173], ["O", 0.8542, 0.0321, 0.5819], ["O", 0.6339, 0.734, 0.4972], ["O", 0.1646, 0.6518, 0.4569], ["O", 0.0286, 0.8354, 0.023], ["Ta", 0.428, 0.5071, 0.8652], ["O", 0.0662, 0.6034, 0.9317], ["O", 0.8284, 0.0355, 0.003], ["Ta", 0.4922, 0.7661, 0.049], ["O", 0.0832, 0.2454, 0.3083], ["O", 0.9726, 0.4441, 0.4278], ["Ti", 0.5388, 0.0251, 0.3657], ["O", 0.6552, 0.738, 0.9523], ["O", 0.6686, 0.3368, 0.3884], ["O", 0.2765, 0.5607, 0.8568], ["O", 0.8416, 0.8646, 0.7434], ["O", 0.3573, 0.8885, 0.6466], ["O", 0.8116, 0.4468, 0.9399], ["Ti", 0.726, 0.2324, 0.2695], ["O", 0.9715, 0.4707, 0.1547], ["O", 0.2292, 0.8241, 0.3179], ["O", 0.1342, 0.3775, 0.8827], ["O", 0.3633, 0.8093, 0.1331], ["O", 0.9228, 0.2751, 0.031], ["Ti", 0.9221, 0.1658, 0.6131], ["Ti", 0.4046, 0.0378, 0.5891], ["Ti", 0.2034, 0.8884, 0.6948], ["Ti", 0.8199, 0.3981, 0.447], ["O", 0.4193, 0.3472, 0.2916], ["O", 0.1688, 0.4706, 0.3002], ["Ti", 0.2459, 0.6385, 0.5861], ["Ti", 0.0272, 0.3983, 0.2939], ["O", 0.4369, 0.4936, 0.7113], ["Ti", 0.2015, 0.6681, 0.3046], ["O", 0.3403, 0.6017, 0.2621], ["Ti", 0.8156, 0.9511, 0.3166], ["O", 0.3406, 0.2644, 0.7014], ["O", 0.3918, 0.3571, 0.9175], ["O", 0.2091, 0.948, 0.8382], ["Ti", 0.1905, 0.0504, 0.9554], ["O", 0.2576, 0.3, 0.4874], ["O", 0.4676, 0.8871, 0.9452], ["Ti", 0.6959, 0.3703, 0.8236], ["O", 0.713, 0.2909, 0.1258], ["O", 0.7886, 0.6481, 0.804], ["O", 0.4717, 0.3805, 0.5183], ["O", 0.8401, 0.2842, 0.546], ["O", 0.5037, 0.9326, 0.5025], ["O", 0.8579, 0.8555, 0.4395], ["O", 0.0523, 0.1678, 0.5325], ["Ti", 0.2965, 0.9225, 0.2234], ["O", 0.5621, 0.3027, 0.774], ["O", 0.2231, 0.4929, 0.6406], ["O", 0.221, 0.0023, 0.1042], ["Ti", 0.7551, 0.706, 0.1698], ["Ti", 0.7791, 0.6984, 0.4636], ["Ta", 0.8904, 0.1625, 0.9216], ["O", 0.8348, 0.8652, 0.1786], ["O", 0.8518, 0.3485, 0.2814], ["O", 0.6661, 0.9377, 0.3329], ["O", 0.5841, 0.1623, 0.2935], ["O", 0.4648, 0.0747, 0.7328], ["O", 0.0345, 0.0634, 0.965], ["Ti", 0.7303, 0.5931, 0.9454]]}, "structure_after_r2scan": {"lattice_angstrom": [[11.55, -0.092, -0.408], [-0.092, 11.577, 0.157], [-0.408, 0.157, 11.861]], "sites_fractional": [["O", 0.275, 0.4551, 0.0957], ["O", 0.7464, 0.5395, 0.1123], ["O", 0.4291, 0.9735, 0.2704], ["O", 0.9438, 0.1681, 0.7731], ["O", 0.8699, 0.7161, 0.6042], ["O", 0.6124, 0.5122, 0.887], ["Ti", 0.9402, 0.9523, 0.0841], ["Ti", 0.8532, 0.5671, 0.6832], ["Ti", 0.7062, 0.8172, 0.801], ["Ti", 0.1345, 0.1301, 0.2207], ["Ti", 0.3509, 0.3873, 0.608], ["Ti", 0.0249, 0.6971, 0.0507], ["Ti", 0.18, 0.1641, 0.4649], ["O", 0.8656, 0.6932, 0.039], ["O", 0.0039, 0.0348, 0.1979], ["O", 0.2449, 0.1873, 0.9131], ["Ti", 0.4041, 0.2201, 0.8436], ["O", 0.7428, 0.2267, 0.8614], ["O", 0.8165, 0.1067, 0.3084], ["Ti", 0.3128, 0.4634, 0.2434], ["O", 0.9968, 0.5251, 0.7222], ["O", 0.1861, 0.2429, 0.1252], ["Ti", 0.5304, 0.779, 0.5527], ["Ta", 0.8355, 0.3914, 0.1038], ["O", 0.6091, 0.7624, 0.689], ["O", 0.2533, 0.0356, 0.5689], ["O", 0.3977, 0.6987, 0.5299], ["O", 0.0552, 0.9157, 0.6378], ["O", 0.7963, 0.5378, 0.5186], ["O", 0.7532, 0.4397, 0.714], ["Ti", 0.5154, 0.2921, 0.4101], ["Ti", 0.9044, 0.887, 0.6131], ["O", 0.8122, 0.6588, 0.3117], ["Ti", 0.2281, 0.3323, 0.007], ["O", 0.4722, 0.1381, 0.4689], ["O", 0.4473, 0.0858, 0.9218], ["O", 0.2166, 0.7526, 0.6798], ["O", 0.6352, 0.955, 0.8164], ["Ti", 0.4824, 0.9771, 0.8213], ["O", 0.446, 0.6021, 0.9731], ["O", 0.6166, 0.7365, 0.1521], ["O", 0.0782, 0.6608, 0.1916], ["O", 0.224, 0.0782, 0.3368], ["Ti", 0.1173, 0.5165, 0.8406], ["O", 0.8476, 0.0345, 0.5782], ["O", 0.6396, 0.7255, 0.4648], ["O", 0.1577, 0.6801, 0.4486], ["O", 0.0456, 0.852, 0.0381], ["Ta", 0.4377, 0.4792, 0.8569], ["O", 0.0834, 0.629, 0.9341], ["O", 0.8241, 0.0188, 0.9878], ["Ta", 0.4995, 0.742, 0.0237], ["O", 0.0808, 0.2373, 0.3271], ["O", 0.9806, 0.4464, 0.4292], ["Ti", 0.5364, 0.0248, 0.367], ["O", 0.6554, 0.7357, 0.9392], ["O", 0.6727, 0.3393, 0.3885], ["O", 0.2715, 0.5229, 0.8367], ["O", 0.8401, 0.8749, 0.7509], ["O", 0.3942, 0.912, 0.69], ["O", 0.8099, 0.4403, 0.9423], ["Ti", 0.7235, 0.2326, 0.275], ["O", 0.9828, 0.4464, 0.1571], ["O", 0.2233, 0.8255, 0.2803], ["O", 0.1014, 0.3846, 0.9215], ["O", 0.3796, 0.7976, 0.1092], ["O", 0.9106, 0.2605, 0.0342], ["Ti", 0.9238, 0.1652, 0.6186], ["Ti", 0.4126, 0.0434, 0.5884], ["Ti", 0.2127, 0.9086, 0.6865], ["Ti", 0.8279, 0.4012, 0.4469], ["O", 0.4218, 0.3595, 0.3009], ["O", 0.1743, 0.4706, 0.3098], ["Ti", 0.2543, 0.6524, 0.5709], ["Ti", 0.0331, 0.3912, 0.304], ["O", 0.4402, 0.5046, 0.7046], ["Ti", 0.1948, 0.6702, 0.3032], ["O", 0.3381, 0.6135, 0.274], ["Ti", 0.8111, 0.9498, 0.3184], ["O", 0.3169, 0.2974, 0.7267], ["O", 0.3836, 0.3461, 0.9497], ["O", 0.2122, 0.9581, 0.8302], ["Ti", 0.1844, 0.0494, 0.9506], ["O", 0.2729, 0.2777, 0.4986], ["O", 0.4561, 0.8464, 0.9092], ["Ti", 0.6895, 0.3737, 0.8303], ["O", 0.7078, 0.2851, 0.13], ["O", 0.8028, 0.6481, 0.8096], ["O", 0.4869, 0.3671, 0.5328], ["O", 0.8471, 0.2897, 0.551], ["O", 0.5104, 0.9331, 0.5081], ["O", 0.8613, 0.8554, 0.4433], ["O", 0.0581, 0.1667, 0.5538], ["Ti", 0.3114, 0.9042, 0.1895], ["O", 0.5309, 0.3259, 0.8213], ["O", 0.2403, 0.4978, 0.5842], ["O", 0.2304, 0.0155, 0.1027], ["Ti", 0.7668, 0.6983, 0.1694], ["Ti", 0.7902, 0.6966, 0.4592], ["Ta", 0.8811, 0.1557, 0.9184], ["O", 0.8382, 0.8663, 0.1853], ["O", 0.8522, 0.348, 0.2856], ["O", 0.6616, 0.9364, 0.3329], ["O", 0.5808, 0.1639, 0.2985], ["O", 0.4597, 0.1193, 0.7139], ["O", 0.0337, 0.0723, 0.9712], ["Ti", 0.7452, 0.596, 0.9418]]}, "run_times": ["r²SCAN and HSE06 on the channel's crystal in our DFT code (4 atoms): 11 s on 16 vCPUs (Intel Xeon).", "melt and quench of the insulator on the channel with PET-MAD, 10 runs (287 atoms): 1,378 to 2,282 s each on 16 vCPUs (AMD EPYC).", "r²SCAN relaxation of the stack in our DFT code, 10 runs (377 atoms): 368 to 902 s each on 16 vCPUs (AMD EPYC, Intel Xeon).", "melt, quench and vibrations of the glass with PET-MAD, on its energy's gradient, 6 runs (107 atoms): 3,656 to 4,447 s each on 4 vCPUs (AMD EPYC).", "r²SCAN relaxation of the glass in our DFT code, 6 runs (107 atoms): 217 to 1,549 s each on 16 vCPUs (AMD EPYC, Intel Xeon).", "levels of the glass in our DFT code, once with HSE06 and twice with dielectric-dependent PBE0, 6 runs (107 atoms): 373 to 1,463 s each on 16 vCPUs (AMD EPYC, Intel Xeon)."]}